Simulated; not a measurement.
{"formula": "Sc8AsP3Se4", "space_group": "R-3m", "property": "electric field gradients and quadrupole couplings", "method": {"name": "r²SCAN", "program": "dft", "known_error": "In our tests on 74 crystals, 83 quadrupole couplings of various elements lay typically 10% from the measured ones, and within 25% four times in five, though small ones can be far off."}, "notes": ["The gradients are for atoms at rest. Vzz is the tensor's principal value of largest size. A coupling is the size of eQVzz/h, for the isotope's tabulated quadrupole moment Q (Stone, IAEA, INDC(NDS)-0833, 2021). A site's number counts its element's sites in the structure's order."], "caution": "Some of these results are doubtful; see the notes after them.", "values": {"sites": {"Sc1": {"Vzz_1e21_V_per_m2": 0.13, "asymmetry": 0.0, "isotope": "45Sc", "quadrupole_coupling_size_MHz": 0.711, "highest_NQR_line_MHz": 0.152}, "Sc2": {"Vzz_1e21_V_per_m2": 0.24, "asymmetry": 0.08, "isotope": "45Sc", "quadrupole_coupling_size_MHz": 1.3, "highest_NQR_line_MHz": 0.278}, "As": {"Vzz_1e21_V_per_m2": 0.04, "asymmetry": 0.0, "Vzz_axis": "along c", "isotope": "75As", "quadrupole_coupling_size_MHz": 0.326, "highest_NQR_line_MHz": 0.163}, "P": {"Vzz_1e21_V_per_m2": 0.15, "asymmetry": 0.66}, "Se1": {"Vzz_1e21_V_per_m2": 1.42, "asymmetry": 0.0}, "Se2": {"Vzz_1e21_V_per_m2": -1.14, "asymmetry": 0.94}}}, "structure": {"cell": {"a": 7.614, "c": 18.972}, "sites": [["Sc", "6c", 0, 0, 0.2584], ["Sc", "18h", 0.1636, 0.8364, 0.5905], ["As", "3a", 0, 0, 0], ["P", "9e", 0.5, 0, 0], ["Se", "3b", 0, 0, 0.5], ["Se", "9d", 0.5, 0, 0.5]], "relaxed_in": "r²SCAN", "starting_structure": "a calculated one from the Alexandria database"}, "ground_state": {"method": "r²SCAN", "program": "dft", "energy_above_hull_meV_per_atom": 12, "magnetic_order": "none"}, "notes_on_the_results": {"notes": ["At As, a coarser mesh of k-points changes the gradient by 42%.", "By Löwdin's projections, As's p orbital along the axis of Vzz holds 1.41 electrons, and the two across it 1.38 each on average. These counts move charge from anions to cations, so they compare only between sites with like neighbours, and to about 0.03 electron. In our tests an imbalance of under 0.2 electron followed the gradient poorly.", "At Sc1, Sc2, P, Se1 and Se2, a coarser mesh of k-points may change the gradient by up to a quarter, or by 0.04 × 10²¹ V/m² where it is small.", "Where the asymmetry is near 1, Vzz's sign and axis say little."]}, "run_times": {"this_property": ["r²SCAN single point with electric field gradients, 2 runs (16 atoms): 11 s (7×7×7 k-mesh) and 17 s (9×9×9 k-mesh) on 16 vCPUs (AMD EPYC).", "r²SCAN single point (16 atoms, 9×9×9 k-mesh): 27 s on 16 vCPUs (AMD EPYC).", "Together these used 15 vCPU-minutes."]}}